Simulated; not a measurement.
{"formula": "Ir(SO4)2", "space_group": "C2/m", "property": "Bader charges", "method": {"name": "r²SCAN+rVV10, with Bader's analysis of the density", "program": "our DFT code", "known_error": "In our tests on over 100 crystals, our DFT code's and VASP's mean charges of an element differed by 0.01 e in the median, and by about 0.3 e at most, in perchlorates, where our DFT code's match a calculation with all the electrons."}, "notes": ["Sites are numbered by element in the order of the structure's list, and are given only where an element's atoms differ by 0.05 e or more.", "A Bader charge is not an oxidation state: in a salt it's usually smaller, and in an alloy it also counts how the atoms share the space.", "Our own script averages the atoms' charges, and gives any maximum of the density on a bond between two like atoms of a non-metal or metalloid to those atoms.", "The values leave out spin–orbit coupling.", "The remaining notes are on the crystal's structure and ground state.", "Without a U, the gap in r²SCAN+rVV10 of a compound with moments on an open d shell can be several times too narrow.", "The magnetic orders were compared without spin–orbit coupling, which is strong on Ir, and can change which is lowest.", "r²SCAN+rVV10 can choose the wrong magnetic order, or give one to a crystal that really has none."], "structure": {"cell": {"a": 9.508, "b": 6.606, "c": 4.564, "beta": 100.96}, "sites": [["Ir", "2a", 0, 0, 0], ["S", "4i", 0.1981, 0, 0.6572], ["O", "4i", 0.1717, 0, 0.3186], ["O", "4i", 0.3482, 0, 0.76], ["O", "8j", 0.1161, 0.175, 0.7658]], "relaxed_in": "r²SCAN+rVV10", "starting_structure": "a calculated one from the Alexandria database"}, "values": {"mean_charges_e": {"Ir": 1.85, "S": 3.95, "O": -1.22}, "charges_of_unlike_sites_e": {"O1": -1.23, "O2": -1.3, "O3": -1.18}, "mean_basin_volumes_Å3": {"Ir": 13.6, "S": 3.8, "O": 14.7}}, "ground_state": {"method": "r²SCAN+rVV10", "program": "our DFT code", "energy_above_hull_meV_per_atom": 20, "magnetic_order": "antiferromagnetic"}, "run_times": {"this_property": ["Our DFT code, r²SCAN+rVV10 single point with Bader charges (22 atoms, 144 k-points, spin-polarised): 40 s on 16 vCPUs (AMD EPYC)."]}}